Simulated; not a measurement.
{"formula": "SrRh2Ga", "space_group": "R-3m", "property": "optical response and colour of a metal", "method": {"name": "r²SCAN", "program": "dft", "known_error": "In our tests on 21 metals, its reflectance near 633 nm missed the measured one by 4 percentage points in the median, but by 19 to 28 in copper, TiN and AuAl₂, and in an earlier test by 38 in VN."}, "notes": ["The spectrum is that of independent particles, without local fields or spin–orbit coupling. The free electrons' damping isn't calculated, but taken as 0.1 eV. The transitions between bands are smeared by 0.1 eV, and their lifetimes, which would smooth peaks and dips, are left out.", "A reflectance is a flat surface's at normal incidence, and the colour is that of its mirror reflection in daylight. They and ε are means over polarisations. The film is free-standing and has that mean ε, and the sunlight is AM1.5G. The sphere is far smaller than the wavelength, and a value for a range is a mean over photon energy.", "The lowest plasmon is taken as the first energy at which ε₁ rises through zero with an ε₂ under 2, or under 5 if that zero is sharp. The strongest peak of energy loss can lie far higher. Over 8 eV ε₁ often grazes zero, so the plasmon can be many eV wide, and another zero could have counted. Its energy hasn't been tested against measurement."], "structure": {"cell": {"a": 5.66, "c": 23.833}, "sites": [["Sr", "3a", 0, 0, 0], ["Sr", "6c", 0, 0, 0.1391], ["Rh", "18h", 0.1662, 0.8338, 0.4132], ["Ga", "3b", 0, 0, 0.5], ["Ga", "6c", 0, 0, 0.3333]], "relaxed_in": "r²SCAN", "starting_structure": "a guess, made by putting other elements into another crystal's structure, and relaxing or resizing it with learned potentials"}, "values": {"unscreened_plasma_energy_of_free_electrons_eV": 3.13, "least_unscreened_plasma_energy_over_polarisations_eV": 3.04, "polarisation_of_plasmon_and_onset": "none, as they are those of the mean ε", "lowest_plasmon_eV": 11.93, "interband_onset_eV": null, "reflectance_percent": {"450 nm": 53, "550 nm": 60, "633 nm": 62, "650 nm": 61}, "permittivity_at_633_nm": {"ε1": -8.6, "ε2": 20}, "interband_ε2": {"0.5 eV": 68, "0.75 eV": 58, "1 eV": 42, "1.25 eV": 30, "1.5 eV": 29, "2 eV": 19, "3 eV": 7.6, "5 eV": 5.5}, "plasmonic_quality_−ε1/ε2_at_633_nm": 0.44, "colour_CIELAB": {"L*": 82, "a*": -1, "b*": 7, "C*": 7}, "sunlight_absorbed_by_an_opaque_piece_percent": 38, "daylight_through_a_10_nm_film_percent": 28, "width_of_hyperbolic_range_eV": 0.0, "absorption_of_a_small_sphere_in_water_um2_per_um3": {"400 to 700 nm": 23, "700 to 1350 nm": 4.9}, "mean_interband_ε2_from_800_to_2500_nm": 43}, "ground_state": {"method": "r²SCAN", "program": "dft", "energy_above_hull_meV_per_atom": 4, "magnetic_order": "none"}, "notes_on_the_results": {"notes": ["The free electrons' plasma energy is 3.13 eV (3.0 across c and 3.3 along c). The mean ε₁ first rises through zero at 6.04 eV, but with an ε₂ of 3.8 that is too damped to count as a plasmon. With such a loss a zero counts only if its width is under a fifth of its energy, and this one's width is 4.13 eV. The lowest zero that is sharp, or has little loss, is the plasmon at 11.93 eV.", "The mean ε₂ of the transitions between bands is already over 1 at 0.3 eV, the lowest energy that is looked at, so no onset is given. A clear window, in which it stays under 1 just above the plasmon, is looked for only where the plasmon lies under 5 eV.", "At 633 nm, by axis, ε is −5.4 + 16i across c and −15 + 27i along c. Depending on the polarisation, it reflects 58% across c and 70% along c, a contrast of 12 points.", "The absorption of a small sphere of it in water has no strong, clear peak between 0.5 and 5 eV, but rises to 86 μm² per μm³ by 5 eV. The sphere's plasmon needs ε₁ near −3.5 and a small ε₂.", "From 5.89 eV to 8 eV, the highest that is looked at, ε₁ is negative for one polarisation and positive for another, and that is the widest of several such stretches. But to count as hyperbolic it has to be larger in size than ε₂ in both, and no such range is 0.05 eV wide. Within that stretch it comes nearest at 6.75 eV, where ε is 1.2 + 3.4i across c and −1.2 + 3.4i along c."]}, "run_times": {"this_property": ["r²SCAN single point with independent-particle optics (12 atoms, 320 k-points, 196 bands, k·p interpolation between the k-points): 2.8 min on 4 vCPUs (AMD EPYC)."]}}